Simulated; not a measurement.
{"series": "the dangling bonds of one stack, in a stack of SiO₂ on the polar faces of 4H-SiC (model 3)", "what_changes": "its site", "about": "These values are gathered from the members' own records, and the series may have further members that aren't given here. A pair of members is compared in the methods that have both. The methods disagree on it if two put it in opposite orders, each by more than any stated margin, and it's otherwise too close to tell if one is within that margin. Signs are counted likewise. A percentage is null where the mean size is within the margin. Agreement between methods doesn't show that they're right.", "quantities": [{"quantity": "the level +1/0, in eV over the valence edge of 4H-SiC", "methods_and_checks": ["Plane-wave PAW DFT, with waves that fade out about a cutoff of 510 eV and end at 561, the one k-point (¼, ¼, ¼) and 0.01 eV of Gaussian smearing. The meta-GGA r²SCAN and the screened hybrid HSE06 each relaxed all the atoms, at a fixed lattice. Each cell is a periodic stack of 200 to 350 atoms or so, and a charge's images are corrected for in a model of layered dielectrics. Each charge has the lowest form that a search found near that site with the charge kept at the defect. Where a level lies outside the stack's gap, one of its charges is only metastable, and may lie several eV over a form that gives its carrier to the bands. A layer's band edges are calculated apart, in the same functional on a k-mesh, and lined up by the potential at its inner atoms. They are the bulk material's, and lack a thin layer's confinement, though a monolayer's are those of the lone sheet. A crystal's have r²SCAN's shift from spin–orbit coupling, which nothing else has, and a glass's lie in the tails of its bands. Against 10 measured levels of dangling bonds at Si and SiC under SiO₂, HSE06 was 0.58 eV off on average (28% of the gap). That failed our check, as it did no better between like cases than predicting no change. On Si its +1/0 levels were on average 0.31 eV too low (28%), and its 0/−1 levels 0.13 eV too high (12%). On SiC those of a C adatom over a second-layer C, which may not be the measured centre, were 2.01 eV too high (62%). On the hollow site, which was tried afterwards, its +1/0 level was 0.43 eV too low (13%), and its 0/−1 level 0.92 eV too high (28%). Against 46 measured levels of main-group defects in bulk crystals, placed in the middle of such stacks' channels, HSE06 gave a value for 43, and was 0.13 eV off on average (7% of the gap). That missed our marks, but beat predicting no change between like cases. Against 24 measured levels of transition metals placed likewise, HSE06 was 0.18 eV off on average (13% of the gap). That passed our check. Against 9 measured levels in insulators, which are less surely assigned, HSE06 gave a value for 7, and was 0.54 eV off on average (8% of the insulator's calculated gap), mostly too low. That missed our marks, but beat predicting no change between like cases. Against 36 measured valence offsets at insulators, HSE06 was 0.73 eV off on average (36% of their size), mostly too low. That missed our marks, but beat predicting no change between like cases. HSE06's isotropic hyperfine couplings were a median of 22% from 9 measured ones. That missed our marks, but beat predicting no change between like cases."], "members": [{"member": "a dangling bond on C, backed by three Si (a C adatom on the hollow site), 0.4 Å into the amorphous SiO₂ from interface 1, the Si face, (0001), of 4H-SiC under SiO₂ (at H182)", "HSE06": 0.16, "HISS": 0.3, "TASK": -0.2, "r²SCAN": -0.21}, {"member": "a dangling bond on C, backed by three Si, 0.9 Å into the 4H-SiC from interface 2, the C face, (000-1), of 4H-SiC under SiO₂ (at H184)", "HSE06": -0.23, "HISS": -0.19}, {"member": "a dangling bond on C, backed by three Si, 1.0 Å into the 4H-SiC from interface 2, the C face, (000-1), of 4H-SiC under SiO₂ (at H185)", "HSE06": -0.13, "HISS": -0.08, "TASK": -0.35}, {"member": "a dangling bond on Si, backed by three C, 0.7 Å into the 4H-SiC from interface 1, the Si face, (0001), of 4H-SiC under SiO₂ (at H183)", "HSE06": 1.54, "HISS": 1.82, "TASK": 1.19, "r²SCAN": 1.07}], "agreement": {"margin": 0.05, "HISS against HSE06": {"on_each_member's_sign": {"agree": 4, "disagree": 0}, "on_each_pair's_order": {"agree": 6, "disagree": 0}, "mean_difference": 0.128, "mean_absolute_difference_as_percent_of_the_mean_size": 24.8, "mean_absolute_difference_in_changes_between_members_as_percent_of_their_mean_size": 14.5}, "TASK against HSE06": {"on_each_member's_sign": {"agree": 2, "disagree": 1}, "on_each_pair's_order": {"agree": 3, "disagree": 0}, "mean_difference": -0.31, "mean_absolute_difference_as_percent_of_the_mean_size": 50.8, "mean_absolute_difference_in_changes_between_members_as_percent_of_their_mean_size": 8.4}, "r²SCAN against HSE06": {"on_each_member's_sign": {"agree": 1, "disagree": 1}, "on_each_pair's_order": {"agree": 1, "disagree": 0}, "mean_difference": -0.42, "mean_absolute_difference_as_percent_of_the_mean_size": 49.4, "mean_absolute_difference_in_changes_between_members_as_percent_of_their_mean_size": 7.2}}}, {"quantity": "the level 0/−1, in eV over the valence edge of 4H-SiC", "methods_and_checks": ["Plane-wave PAW DFT, with waves that fade out about a cutoff of 510 eV and end at 561, the one k-point (¼, ¼, ¼) and 0.01 eV of Gaussian smearing. The meta-GGA r²SCAN and the screened hybrid HSE06 each relaxed all the atoms, at a fixed lattice. Each cell is a periodic stack of 200 to 350 atoms or so, and a charge's images are corrected for in a model of layered dielectrics. Each charge has the lowest form that a search found near that site with the charge kept at the defect. Where a level lies outside the stack's gap, one of its charges is only metastable, and may lie several eV over a form that gives its carrier to the bands. A layer's band edges are calculated apart, in the same functional on a k-mesh, and lined up by the potential at its inner atoms. They are the bulk material's, and lack a thin layer's confinement, though a monolayer's are those of the lone sheet. A crystal's have r²SCAN's shift from spin–orbit coupling, which nothing else has, and a glass's lie in the tails of its bands. Against 10 measured levels of dangling bonds at Si and SiC under SiO₂, HSE06 was 0.58 eV off on average (28% of the gap). That failed our check, as it did no better between like cases than predicting no change. On Si its +1/0 levels were on average 0.31 eV too low (28%), and its 0/−1 levels 0.13 eV too high (12%). On SiC those of a C adatom over a second-layer C, which may not be the measured centre, were 2.01 eV too high (62%). On the hollow site, which was tried afterwards, its +1/0 level was 0.43 eV too low (13%), and its 0/−1 level 0.92 eV too high (28%). Against 46 measured levels of main-group defects in bulk crystals, placed in the middle of such stacks' channels, HSE06 gave a value for 43, and was 0.13 eV off on average (7% of the gap). That missed our marks, but beat predicting no change between like cases. Against 24 measured levels of transition metals placed likewise, HSE06 was 0.18 eV off on average (13% of the gap). That passed our check. Against 9 measured levels in insulators, which are less surely assigned, HSE06 gave a value for 7, and was 0.54 eV off on average (8% of the insulator's calculated gap), mostly too low. That missed our marks, but beat predicting no change between like cases. Against 36 measured valence offsets at insulators, HSE06 was 0.73 eV off on average (36% of their size), mostly too low. That missed our marks, but beat predicting no change between like cases. HSE06's isotropic hyperfine couplings were a median of 22% from 9 measured ones. That missed our marks, but beat predicting no change between like cases."], "members": [{"member": "a dangling bond on C, backed by three Si (a C adatom on the hollow site), 0.4 Å into the amorphous SiO₂ from interface 1, the Si face, (0001), of 4H-SiC under SiO₂ (at H182)", "HSE06": 2.13, "HISS": 2.6, "TASK": 1.72, "r²SCAN": 1.71}, {"member": "a dangling bond on C, backed by three Si, 0.9 Å into the 4H-SiC from interface 2, the C face, (000-1), of 4H-SiC under SiO₂ (at H184)", "HSE06": 1.72, "HISS": 2.16, "TASK": 1.28, "r²SCAN": 1.32}, {"member": "a dangling bond on C, backed by three Si, 1.0 Å into the 4H-SiC from interface 2, the C face, (000-1), of 4H-SiC under SiO₂ (at H185)", "HSE06": 1.88, "HISS": 2.32, "TASK": 1.45, "r²SCAN": 1.48}, {"member": "a dangling bond on Si, backed by three C, 0.7 Å into the 4H-SiC from interface 1, the Si face, (0001), of 4H-SiC under SiO₂ (at H183)", "HSE06": 2.84, "HISS": 3.31, "TASK": 2.63, "r²SCAN": 2.44}], "agreement": {"margin": 0.05, "HISS against HSE06": {"on_each_member's_sign": {"agree": 4, "disagree": 0}, "on_each_pair's_order": {"agree": 6, "disagree": 0}, "mean_difference": 0.455, "mean_absolute_difference_as_percent_of_the_mean_size": 21.2, "mean_absolute_difference_in_changes_between_members_as_percent_of_their_mean_size": 3.3}, "TASK against HSE06": {"on_each_member's_sign": {"agree": 4, "disagree": 0}, "on_each_pair's_order": {"agree": 6, "disagree": 0}, "mean_difference": -0.372, "mean_absolute_difference_as_percent_of_the_mean_size": 17.4, "mean_absolute_difference_in_changes_between_members_as_percent_of_their_mean_size": 19.7}, "r²SCAN against HSE06": {"on_each_member's_sign": {"agree": 4, "disagree": 0}, "on_each_pair's_order": {"agree": 6, "disagree": 0}, "mean_difference": -0.405, "mean_absolute_difference_as_percent_of_the_mean_size": 18.9, "mean_absolute_difference_in_changes_between_members_as_percent_of_their_mean_size": 1.7}}}, {"quantity": "the formation energy of charge +1, in eV, from the site with its H, with atoms exchanged with their elements and the Fermi level at the valence edge of 4H-SiC", "methods_and_checks": ["Plane-wave PAW DFT, with waves that fade out about a cutoff of 510 eV and end at 561, the one k-point (¼, ¼, ¼) and 0.01 eV of Gaussian smearing. The meta-GGA r²SCAN and the screened hybrid HSE06 each relaxed all the atoms, at a fixed lattice. Each cell is a periodic stack of 200 to 350 atoms or so, and a charge's images are corrected for in a model of layered dielectrics. Each charge has the lowest form that a search found near that site with the charge kept at the defect. Where a level lies outside the stack's gap, one of its charges is only metastable, and may lie several eV over a form that gives its carrier to the bands. A layer's band edges are calculated apart, in the same functional on a k-mesh, and lined up by the potential at its inner atoms. They are the bulk material's, and lack a thin layer's confinement, though a monolayer's are those of the lone sheet. A crystal's have r²SCAN's shift from spin–orbit coupling, which nothing else has, and a glass's lie in the tails of its bands. Against 10 measured levels of dangling bonds at Si and SiC under SiO₂, HSE06 was 0.58 eV off on average (28% of the gap). That failed our check, as it did no better between like cases than predicting no change. On Si its +1/0 levels were on average 0.31 eV too low (28%), and its 0/−1 levels 0.13 eV too high (12%). On SiC those of a C adatom over a second-layer C, which may not be the measured centre, were 2.01 eV too high (62%). On the hollow site, which was tried afterwards, its +1/0 level was 0.43 eV too low (13%), and its 0/−1 level 0.92 eV too high (28%). Against 46 measured levels of main-group defects in bulk crystals, placed in the middle of such stacks' channels, HSE06 gave a value for 43, and was 0.13 eV off on average (7% of the gap). That missed our marks, but beat predicting no change between like cases. Against 24 measured levels of transition metals placed likewise, HSE06 was 0.18 eV off on average (13% of the gap). That passed our check. Against 9 measured levels in insulators, which are less surely assigned, HSE06 gave a value for 7, and was 0.54 eV off on average (8% of the insulator's calculated gap), mostly too low. That missed our marks, but beat predicting no change between like cases. Against 36 measured valence offsets at insulators, HSE06 was 0.73 eV off on average (36% of their size), mostly too low. That missed our marks, but beat predicting no change between like cases. HSE06's isotropic hyperfine couplings were a median of 22% from 9 measured ones. That missed our marks, but beat predicting no change between like cases."], "members": [{"member": "a dangling bond on C, backed by three Si (a C adatom on the hollow site), 0.4 Å into the amorphous SiO₂ from interface 1, the Si face, (0001), of 4H-SiC under SiO₂ (at H182)", "HSE06": 2.3, "HISS": 2.18, "r²SCAN": 2.54}, {"member": "a dangling bond on C, backed by three Si, 0.9 Å into the 4H-SiC from interface 2, the C face, (000-1), of 4H-SiC under SiO₂ (at H184)", "HSE06": 2.42, "HISS": 2.4}, {"member": "a dangling bond on C, backed by three Si, 1.0 Å into the 4H-SiC from interface 2, the C face, (000-1), of 4H-SiC under SiO₂ (at H185)", "HSE06": 2.37, "HISS": 2.34}, {"member": "a dangling bond on Si, backed by three C, 0.7 Å into the 4H-SiC from interface 1, the Si face, (0001), of 4H-SiC under SiO₂ (at H183)", "HSE06": 0.06, "HISS": -0.14, "r²SCAN": 0.5}], "agreement": {"margin": 0.05, "all methods": {"on_each_member's_sign": {"agree": 3, "disagree": 1}, "on_each_pair's_order": {"agree": 5, "disagree": 0, "too_close_to_tell": 1}}, "HISS against HSE06": {"on_each_member's_sign": {"agree": 3, "disagree": 1}, "on_each_pair's_order": {"agree": 5, "disagree": 0, "too_close_to_tell": 1}, "mean_difference": -0.0925, "mean_absolute_difference_as_percent_of_the_mean_size": 5.2, "mean_absolute_difference_in_changes_between_members_as_percent_of_their_mean_size": 8.8}, "r²SCAN against HSE06": {"on_each_member's_sign": {"agree": 2, "disagree": 0}, "on_each_pair's_order": {"agree": 1, "disagree": 0}, "mean_difference": 0.34, "mean_absolute_difference_as_percent_of_the_mean_size": 28.8, "mean_absolute_difference_in_changes_between_members_as_percent_of_their_mean_size": 8.9}}}, {"quantity": "the formation energy of charge 0, in eV, from the site with its H, with atoms exchanged with their elements", "methods_and_checks": ["Plane-wave PAW DFT, with waves that fade out about a cutoff of 510 eV and end at 561, the one k-point (¼, ¼, ¼) and 0.01 eV of Gaussian smearing. The meta-GGA r²SCAN and the screened hybrid HSE06 each relaxed all the atoms, at a fixed lattice. Each cell is a periodic stack of 200 to 350 atoms or so, and a charge's images are corrected for in a model of layered dielectrics. Each charge has the lowest form that a search found near that site with the charge kept at the defect. Where a level lies outside the stack's gap, one of its charges is only metastable, and may lie several eV over a form that gives its carrier to the bands. A layer's band edges are calculated apart, in the same functional on a k-mesh, and lined up by the potential at its inner atoms. They are the bulk material's, and lack a thin layer's confinement, though a monolayer's are those of the lone sheet. A crystal's have r²SCAN's shift from spin–orbit coupling, which nothing else has, and a glass's lie in the tails of its bands. Against 10 measured levels of dangling bonds at Si and SiC under SiO₂, HSE06 was 0.58 eV off on average (28% of the gap). That failed our check, as it did no better between like cases than predicting no change. On Si its +1/0 levels were on average 0.31 eV too low (28%), and its 0/−1 levels 0.13 eV too high (12%). On SiC those of a C adatom over a second-layer C, which may not be the measured centre, were 2.01 eV too high (62%). On the hollow site, which was tried afterwards, its +1/0 level was 0.43 eV too low (13%), and its 0/−1 level 0.92 eV too high (28%). Against 46 measured levels of main-group defects in bulk crystals, placed in the middle of such stacks' channels, HSE06 gave a value for 43, and was 0.13 eV off on average (7% of the gap). That missed our marks, but beat predicting no change between like cases. Against 24 measured levels of transition metals placed likewise, HSE06 was 0.18 eV off on average (13% of the gap). That passed our check. Against 9 measured levels in insulators, which are less surely assigned, HSE06 gave a value for 7, and was 0.54 eV off on average (8% of the insulator's calculated gap), mostly too low. That missed our marks, but beat predicting no change between like cases. Against 36 measured valence offsets at insulators, HSE06 was 0.73 eV off on average (36% of their size), mostly too low. That missed our marks, but beat predicting no change between like cases. HSE06's isotropic hyperfine couplings were a median of 22% from 9 measured ones. That missed our marks, but beat predicting no change between like cases."], "members": [{"member": "a dangling bond on C, backed by three Si (a C adatom on the hollow site), 0.4 Å into the amorphous SiO₂ from interface 1, the Si face, (0001), of 4H-SiC under SiO₂ (at H182)", "HSE06": 2.46, "HISS": 2.49, "r²SCAN": 2.33}, {"member": "a dangling bond on C, backed by three Si, 0.9 Å into the 4H-SiC from interface 2, the C face, (000-1), of 4H-SiC under SiO₂ (at H184)", "HSE06": 2.19, "HISS": 2.21, "r²SCAN": 2.07}, {"member": "a dangling bond on C, backed by three Si, 1.0 Å into the 4H-SiC from interface 2, the C face, (000-1), of 4H-SiC under SiO₂ (at H185)", "HSE06": 2.24, "HISS": 2.26, "r²SCAN": 2.13}, {"member": "a dangling bond on Si, backed by three C, 0.7 Å into the 4H-SiC from interface 1, the Si face, (0001), of 4H-SiC under SiO₂ (at H183)", "HSE06": 1.61, "HISS": 1.68, "r²SCAN": 1.57}], "agreement": {"margin": 0.05, "all methods": {"on_each_member's_sign": {"agree": 4, "disagree": 0}, "on_each_pair's_order": {"agree": 5, "disagree": 0, "too_close_to_tell": 1}}, "HISS against HSE06": {"on_each_member's_sign": {"agree": 4, "disagree": 0}, "on_each_pair's_order": {"agree": 5, "disagree": 0, "too_close_to_tell": 1}, "mean_difference": 0.035, "mean_absolute_difference_as_percent_of_the_mean_size": 1.6, "mean_absolute_difference_in_changes_between_members_as_percent_of_their_mean_size": 6.2}, "r²SCAN against HSE06": {"on_each_member's_sign": {"agree": 4, "disagree": 0}, "on_each_pair's_order": {"agree": 5, "disagree": 0, "too_close_to_tell": 1}, "mean_difference": -0.1, "mean_absolute_difference_as_percent_of_the_mean_size": 4.7, "mean_absolute_difference_in_changes_between_members_as_percent_of_their_mean_size": 10.8}}}, {"quantity": "the formation energy of charge −1, in eV, from the site with its H, with atoms exchanged with their elements and the Fermi level at the valence edge of 4H-SiC", "methods_and_checks": ["Plane-wave PAW DFT, with waves that fade out about a cutoff of 510 eV and end at 561, the one k-point (¼, ¼, ¼) and 0.01 eV of Gaussian smearing. The meta-GGA r²SCAN and the screened hybrid HSE06 each relaxed all the atoms, at a fixed lattice. Each cell is a periodic stack of 200 to 350 atoms or so, and a charge's images are corrected for in a model of layered dielectrics. Each charge has the lowest form that a search found near that site with the charge kept at the defect. Where a level lies outside the stack's gap, one of its charges is only metastable, and may lie several eV over a form that gives its carrier to the bands. A layer's band edges are calculated apart, in the same functional on a k-mesh, and lined up by the potential at its inner atoms. They are the bulk material's, and lack a thin layer's confinement, though a monolayer's are those of the lone sheet. A crystal's have r²SCAN's shift from spin–orbit coupling, which nothing else has, and a glass's lie in the tails of its bands. Against 10 measured levels of dangling bonds at Si and SiC under SiO₂, HSE06 was 0.58 eV off on average (28% of the gap). That failed our check, as it did no better between like cases than predicting no change. On Si its +1/0 levels were on average 0.31 eV too low (28%), and its 0/−1 levels 0.13 eV too high (12%). On SiC those of a C adatom over a second-layer C, which may not be the measured centre, were 2.01 eV too high (62%). On the hollow site, which was tried afterwards, its +1/0 level was 0.43 eV too low (13%), and its 0/−1 level 0.92 eV too high (28%). Against 46 measured levels of main-group defects in bulk crystals, placed in the middle of such stacks' channels, HSE06 gave a value for 43, and was 0.13 eV off on average (7% of the gap). That missed our marks, but beat predicting no change between like cases. Against 24 measured levels of transition metals placed likewise, HSE06 was 0.18 eV off on average (13% of the gap). That passed our check. Against 9 measured levels in insulators, which are less surely assigned, HSE06 gave a value for 7, and was 0.54 eV off on average (8% of the insulator's calculated gap), mostly too low. That missed our marks, but beat predicting no change between like cases. Against 36 measured valence offsets at insulators, HSE06 was 0.73 eV off on average (36% of their size), mostly too low. That missed our marks, but beat predicting no change between like cases. HSE06's isotropic hyperfine couplings were a median of 22% from 9 measured ones. That missed our marks, but beat predicting no change between like cases."], "members": [{"member": "a dangling bond on C, backed by three Si (a C adatom on the hollow site), 0.4 Å into the amorphous SiO₂ from interface 1, the Si face, (0001), of 4H-SiC under SiO₂ (at H182)", "HSE06": 4.59, "HISS": 5.09, "r²SCAN": 4.05}, {"member": "a dangling bond on C, backed by three Si, 0.9 Å into the 4H-SiC from interface 2, the C face, (000-1), of 4H-SiC under SiO₂ (at H184)", "HSE06": 3.91, "HISS": 4.36, "r²SCAN": 3.39}, {"member": "a dangling bond on C, backed by three Si, 1.0 Å into the 4H-SiC from interface 2, the C face, (000-1), of 4H-SiC under SiO₂ (at H185)", "HSE06": 4.13, "HISS": 4.58, "r²SCAN": 3.61}, {"member": "a dangling bond on Si, backed by three C, 0.7 Å into the 4H-SiC from interface 1, the Si face, (0001), of 4H-SiC under SiO₂ (at H183)", "HSE06": 4.44, "HISS": 4.99, "r²SCAN": 4.01}], "agreement": {"margin": 0.05, "all methods": {"on_each_member's_sign": {"agree": 4, "disagree": 0}, "on_each_pair's_order": {"agree": 5, "disagree": 0, "too_close_to_tell": 1}}, "HISS against HSE06": {"on_each_member's_sign": {"agree": 4, "disagree": 0}, "on_each_pair's_order": {"agree": 6, "disagree": 0}, "mean_difference": 0.488, "mean_absolute_difference_as_percent_of_the_mean_size": 11.4, "mean_absolute_difference_in_changes_between_members_as_percent_of_their_mean_size": 14.9}, "r²SCAN against HSE06": {"on_each_member's_sign": {"agree": 4, "disagree": 0}, "on_each_pair's_order": {"agree": 5, "disagree": 0, "too_close_to_tell": 1}, "mean_difference": -0.503, "mean_absolute_difference_as_percent_of_the_mean_size": 11.8, "mean_absolute_difference_in_changes_between_members_as_percent_of_their_mean_size": 14.0}}}]}